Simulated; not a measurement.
{"conductor": "NiAl (CsCl type)", "space_group": "Pm-3m (221)", "shape": "a free-standing (111) film with both faces ending in Al", "atoms_in_the_bare_cut's_repeat": "Al5Ni4", "cover_on_the_upper_face": "F", "nominal_thickness_nm_at_r²SCAN's_lattice": 0.74, "series": ["The (111) films of NiAl (CsCl type) with both faces ending in Al, with F on the upper face", "Covers on the 0.74 nm (111) film of NiAl (CsCl type) with both faces ending in Al"], "about": "The ballistic conductance counts the channels that are open along the current, with the atoms at rest. It's the most that this perfect periodic structure could pass, with ideal contacts, and isn't a resistivity: a real line conducts far less once it's longer than a mean free path, and roughness can scatter its surface's states most.", "method": "Plane-wave PAW DFT in VASP, in r²SCAN, PBEsol and RPBE, at 450 eV, with the datasets F, Al and Ni, about 13 Å of vacuum and no dipole correction. The structure is r²SCAN's, and in PBEsol and RPBE it's scaled evenly to that method's own bulk volume, without being relaxed again. The self-consistent run, which gives the work function, has a Gaussian smearing of 0.06 eV, and k-points that span 60 Å or more. In its fixed potential we took the bands and their slopes at 649 k-points in r²SCAN, on a mesh that is 3 times as fine near the Fermi level. Our own script then continued each level linearly across its cell of that mesh, found the chemical potential at 300 K, and averaged the number of open channels over the electrons' energies. The bulk's values are calculated likewise, along the same direction. The nominal thickness is that of a layer that holds the conductor's atoms at the bulk's mean volume for an atom. The adsorption energy is over the bare film and half of a molecule of F2, at 0 K and with no zero-point energy, so a negative one binds. 1 fΩ m² is 10⁻¹⁵ Ω m², and one quantum is 77.5 µS.", "structure_found_by": "It's a flat cut through the crystal. It keeps r²SCAN's bulk lattice along its plane, in the shortest repeat. PBEsol relaxed all its atoms, both as cut and from a shaken start with no symmetry. The shaken one ended no lower, to within 5 meV, so r²SCAN then relaxed the other. Longer repeats and other packings weren't searched, so it needn't be the lowest form, and a real film might reconstruct or break up. One F atom in each repeat was then set on the upper face at 6 places in turn, and the whole film was shaken and relaxed in PBEsol. Those ended up to 0.00 eV apart, and r²SCAN relaxed the lowest, in any symmetry that it nearly had and that cost it no energy. Other coverages, other orders and starts beneath the face weren't tried. The cover has one atom in each repeat of the bare film, or 7.1 per nm². It's perfectly ordered, so it changes the bands but scatters nothing. Its atoms lie 4.0 Å apart, in rows that are 3.5 Å apart and run at 60° to [10-1] and 30° to [1-21]. r²SCAN's relaxation has 0.1 eV of smearing, and k-points that span 40 Å or more. With those it also tried a start with parallel moments and one with mixed signs. No moment of 0.1 μB stayed that lowers the cell by 3 meV, so the final runs start with no spin.", "tests": "Our sums gave free electrons' exact conductance within 1% in one, two and three dimensions, but they can miscount at a node or a small gap, usually upwards, unless the mesh there is very fine. Several metals' bulk conductances are within about 1% of those that a second code, our DFT code, gave by another method, and CoSi's and CuAl2's within 3%. A finer mesh moved most tested bulks' by at most about 1%. In seven films, of Cu, Ru, Mo, NiAl, MoP, CoSi and NbAs, a cutoff of 600 eV, 5 Å more vacuum, denser k-points or a finer mesh for the bands moved r²SCAN's conductance by at most 1.1%, its excess energy by 0.4% and its work function by 0.03 eV (0.7%). ", "lab_check": "The conductance hasn't been checked against measurements. The work functions missed our check, on 24 clean faces of ten elements, in films of 1.5 nm or more, against Derry, Kern and Worth's recommended values (as arXiv:1902.07811 quotes them). On average r²SCAN's were 0.28 eV (5.9%) off, PBEsol's 0.20 eV (4.2%) and RPBE's 0.41 eV (8.7%), mostly too low, where our mark was 5%. Their changes between faces were 38 to 43% off, against a mark of 35%, though about 89% had the right sign.", "results": {"r²SCAN": {"ballistic_conductance_along": {"[10-1]": {"in_quanta_of_2e2_over_h_per_nm_of_width": 8.32, "per_area_of_the_cross_section_per_fOhm_m2": 0.867, "the_bulk's_per_fOhm_m2": 1.03, "over_the_bulk's": 0.843, "over_the_bare_film's": 0.921, "quanta_with_the_chemical_potential_shifted_by_eV": {"-0.2": 7.26, "-0.1": 8.25, "+0.1": 9.44, "+0.2": 10.5}, "conductivity_over_the_bulk's_if_all_states_had_one_lifetime": 0.792}, "[1-21]": {"in_quanta_of_2e2_over_h_per_nm_of_width": 8.54, "per_area_of_the_cross_section_per_fOhm_m2": 0.89, "the_bulk's_per_fOhm_m2": 1.05, "over_the_bulk's": 0.85, "over_the_bare_film's": 0.947, "quanta_with_the_chemical_potential_shifted_by_eV": {"-0.2": 7.43, "-0.1": 8.35, "+0.1": 9.7, "+0.2": 10.8}, "conductivity_over_the_bulk's_if_all_states_had_one_lifetime": 0.792}}, "density_of_states_at_the_chemical_potential_per_eV_and_atom_of_the_conductor": 0.495, "the_bulk's_density_of_states": 0.391, "mean_of_the_two_faces'_work_functions_eV": 5.78, "adsorption_energy_eV_per_atom": -4.55}, "PBEsol": {"lengths_scaled_by": 1.0003, "ballistic_conductance_along": {"[10-1]": {"in_quanta_of_2e2_over_h_per_nm_of_width": 8.66, "per_area_of_the_cross_section_per_fOhm_m2": 0.902, "the_bulk's_per_fOhm_m2": 1.03, "over_the_bulk's": 0.875, "over_the_bare_film's": 0.905, "quanta_with_the_chemical_potential_shifted_by_eV": {"-0.2": 7.27, "-0.1": 8.32, "+0.1": 9.74, "+0.2": 10.6}, "conductivity_over_the_bulk's_if_all_states_had_one_lifetime": 0.803}, "[1-21]": {"in_quanta_of_2e2_over_h_per_nm_of_width": 8.93, "per_area_of_the_cross_section_per_fOhm_m2": 0.93, "the_bulk's_per_fOhm_m2": 1.05, "over_the_bulk's": 0.887, "over_the_bare_film's": 0.938, "quanta_with_the_chemical_potential_shifted_by_eV": {"-0.2": 7.45, "-0.1": 8.44, "+0.1": 10.0, "+0.2": 10.9}, "conductivity_over_the_bulk's_if_all_states_had_one_lifetime": 0.803}}, "density_of_states_at_the_chemical_potential_per_eV_and_atom_of_the_conductor": 0.537, "the_bulk's_density_of_states": 0.401, "mean_of_the_two_faces'_work_functions_eV": 5.72, "adsorption_energy_eV_per_atom": -4.27}, "RPBE": {"lengths_scaled_by": 1.0186, "ballistic_conductance_along": {"[10-1]": {"in_quanta_of_2e2_over_h_per_nm_of_width": 8.75, "per_area_of_the_cross_section_per_fOhm_m2": 0.895, "the_bulk's_per_fOhm_m2": 0.997, "over_the_bulk's": 0.898, "over_the_bare_film's": 0.898, "quanta_with_the_chemical_potential_shifted_by_eV": {"-0.2": 6.87, "-0.1": 8.31, "+0.1": 9.77, "+0.2": 10.5}, "conductivity_over_the_bulk's_if_all_states_had_one_lifetime": 0.817}, "[1-21]": {"in_quanta_of_2e2_over_h_per_nm_of_width": 8.99, "per_area_of_the_cross_section_per_fOhm_m2": 0.919, "the_bulk's_per_fOhm_m2": 1.01, "over_the_bulk's": 0.906, "over_the_bare_film's": 0.93, "quanta_with_the_chemical_potential_shifted_by_eV": {"-0.2": 7.05, "-0.1": 8.42, "+0.1": 10.0, "+0.2": 10.7}, "conductivity_over_the_bulk's_if_all_states_had_one_lifetime": 0.817}}, "density_of_states_at_the_chemical_potential_per_eV_and_atom_of_the_conductor": 0.573, "the_bulk's_density_of_states": 0.425, "mean_of_the_two_faces'_work_functions_eV": 5.64, "adsorption_energy_eV_per_atom": -4.21}}, "agreement_on_the_conductance_per_area": {"[10-1]": {"range_across_methods_as_percent_of_their_mean": 4, "it_is": "below the bulk's in every method"}, "[1-21]": {"range_across_methods_as_percent_of_their_mean": 4, "it_is": "below the bulk's in every method"}}, "inside_the_film": {"about": "In r²SCAN. The shares of the conductance along [10-1] weigh each state by its projections on the atoms' spheres, which favour d orbitals.", "layers": 9, "spacings_of_the_top_layers_in_the_bulk_and_here_A": [[0.826, 1.064], [0.826, 0.478], [0.826, 0.966]], "the_cover": {"atoms_per_nm2": 7.1, "height_over_the_conductor's_highest_atom_A": 1.64, "bonds_within_1.25_times_its_shortest_A": {"Al": [1.64]}, "percent_of_the_conductance": 1.0}, "percent_of_the_conductance_by_layer_from_the_top": [["Al", 1.9], ["Ni", 18.6], ["Al", 2.3], ["Ni", 23.2], ["Al", 1.8], ["Ni", 26.0], ["Al", 2.6], ["Ni", 18.9], ["Al", 3.8]]}, "structure_in_r²SCAN": {"repeat_A": [[4.0469, 0.0, 0.0], [2.0234, 3.5047, 0.0]], "currents'_directions": {"[10-1]": [1.0, 0.0, 0.0], "[1-21]": [0.0, -1.0, 0.0]}, "atoms_A": [["Al", 2.116, 1.262, 7.525], ["Ni", 4.14, 2.43, 8.311], ["Al", 0.093, 0.093, 8.993], ["Ni", 2.116, 1.262, 9.988], ["Al", 4.14, 2.43, 10.686], ["Ni", 0.093, 0.093, 11.551], ["Al", 2.116, 1.262, 12.517], ["Ni", 4.14, 2.43, 12.995], ["Al", 0.093, 0.093, 14.059], ["F", 0.093, 0.093, 15.703]]}, "run_times": ["r²SCAN relaxation of a bulk crystal, in VASP, 4 runs (1 to 2 atoms): 11 to 28 s each on 16 vCPUs (AMD EPYC).", "r²SCAN bands of a bulk crystal, in VASP (2 atoms): 209 s on 16 vCPUs (AMD EPYC).", "PBEsol relaxation of a bulk crystal, in VASP, 4 runs (1 to 2 atoms): 6 to 8 s each on 16 vCPUs (AMD EPYC).", "PBEsol bands of a bulk crystal, in VASP (2 atoms): 84 s on 16 vCPUs (AMD EPYC).", "RPBE relaxation of a bulk crystal, in VASP, 4 runs (1 to 2 atoms): 6 to 10 s each on 16 vCPUs (AMD EPYC).", "RPBE bands of a bulk crystal, in VASP (2 atoms): 85 s on 16 vCPUs (AMD EPYC).", "PBEsol relaxation of a film, in VASP, 9 runs (9 to 10 atoms): 34 to 545 s each on 16 vCPUs (AMD EPYC, Intel Xeon).", "r²SCAN relaxation of a film, in VASP, 2 runs (9 to 10 atoms): 139 to 140 s each on 16 vCPUs (AMD EPYC).", "r²SCAN single point of a film, in VASP, 5 runs (9 to 10 atoms): 95 to 279 s each on 16 vCPUs (AMD EPYC, Intel Xeon).", "r²SCAN bands of a film, in VASP, 2 runs (9 to 10 atoms): 1,631 to 2,466 s each on 16 vCPUs (AMD EPYC, Intel Xeon).", "r²SCAN single point of a bulk crystal, in VASP, 2 runs (1 to 2 atoms): 20 to 50 s each on 16 vCPUs (AMD EPYC, Intel Xeon).", "PBEsol bands of a film, in VASP, 2 runs (9 to 10 atoms): 954 to 1,213 s each on 16 vCPUs (AMD EPYC, Intel Xeon).", "PBEsol single point of a bulk crystal, in VASP, 2 runs (1 to 2 atoms): 5 to 26 s each on 16 vCPUs (AMD EPYC, Intel Xeon).", "RPBE bands of a film, in VASP, 2 runs (9 to 10 atoms): 677 to 923 s each on 16 vCPUs (Intel Xeon).", "RPBE single point of a bulk crystal, in VASP, 2 runs (1 to 2 atoms): 25 to 37 s each on 16 vCPUs (AMD EPYC, Intel Xeon).", "PBEsol relaxation of a film, in VASP, which ended unfinished, 5 runs (10 atoms): 1,023 to 1,303 s each on 16 vCPUs (AMD EPYC).", "r²SCAN relaxation of a molecule, in VASP, 2 runs (2 atoms): 22 to 31 s each on 16 vCPUs (AMD EPYC).", "r²SCAN single point of a molecule, in VASP (2 atoms): 42 s on 16 vCPUs (AMD EPYC).", "PBEsol single point of a film, in VASP (9 atoms): 51 s on 16 vCPUs (Intel Xeon).", "PBEsol relaxation of a molecule, in VASP, 2 runs (2 atoms): 6 to 47 s each on 16 vCPUs (AMD EPYC).", "PBEsol single point of a molecule, in VASP (2 atoms): 12 s on 16 vCPUs (AMD EPYC).", "RPBE single point of a film, in VASP (9 atoms): 43 s on 16 vCPUs (Intel Xeon).", "RPBE relaxation of a molecule, in VASP, 2 runs (2 atoms): 8 to 17 s each on 16 vCPUs (AMD EPYC).", "RPBE single point of a molecule, in VASP (2 atoms): 12 s on 16 vCPUs (AMD EPYC)."]}